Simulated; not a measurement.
{"title": "A matched pair for the selective deposition of HfO₂: Hf(MeCp)₂Me(OMe), with SiMe₃(NMe₂) as the inhibitor, on W(110) and on SiO₂", "precursor": "Hf(MeCp)₂Me(OMe) [methoxo(methyl)bis(methylcyclopentadienyl)hafnium]", "inhibitor": "SiMe₃(NMe₂) [(dimethylamino)trimethylsilane]", "co-reactant": "H₂O [water]", "series": ["Selective deposition: each precursor, after SiMe₃(NMe₂) [(dimethylamino)trimethylsilane], on two surfaces. The first is bare W(110), and the second is amorphous SiO₂ with 4.1 OH per nm²", "Selective deposition: Hf(MeCp)₂Me(OMe) [methoxo(methyl)bis(methylcyclopentadienyl)hafnium], after each inhibitor, on two surfaces. The first is bare W(110), and the second is amorphous SiO₂ with 4.1 OH per nm²"], "method": "Plane-wave PAW DFT, on periodic slabs. Learned potentials quenched any glass and proposed the poses and paths, and r²SCAN+rVV10 refined the lowest, so it gives the structures, bond lengths and charges. The other functionals' energies are single points on those structures, with hybrids only where the slab has a gap. A lower pose or path may exist, and only a few sorts of first reaction were searched. On a layer those were up to three sorts at what is left of the surface, and one attack on the inhibitor.", "known_errors": "Such calculations failed our test of whether they predict a measured selectivity. A kinetic rule, which we fixed beforehand, turned their energies into a call of growth on one surface, on the other, or with no selectivity. It was right for 22 of 50 published cases (44%), where always saying “no selectivity” is right for 25. Of the 25 selective cases it got 6 and had 3 backwards, and it called 9 of the other 25 selective. Where all the functionals agreed it was right for 19 of 38. On 24 further cases it got 11, as does that same guess. This tests the slabs, the energies and that rule together, and says nothing of any one energy's accuracy. The simpler comparisons of rates that are given here weren't tested themselves, and neither they nor the methods' agreement should be read as a forecast of whether or where a film grows. Each surface is one small, ideal patch, which is taken to stay as it is. A rate is that of the most reactive site that was found, however scarce, so a face with few such sites can seem as reactive as one with many. Steps, grain boundaries, dirt, later reactions, the precursor's decomposition in the gas and the growth of nuclei are left out, so a ratio of first steps' rates isn't a film's selectivity. This method's transition states missed our check against measurements: r²SCAN+rVV10 put 18 of 19, mostly of small molecules on silicon and metals, lower against the gas than experiments do, and was off by 0.38 eV on average (76% of their mean size, or 3.7 decades in a rate at 250 °C), and rev-vdW-DF2 by 0.30 eV (59%). A second check judged r²SCAN+rVV10's mean errors by pass marks that we fixed beforehand. Its measurements are mostly of small molecules, and its desorptions mostly of weakly bound ones, near 200 K. The 55 free-energy barriers to desorption from metals were 22% off, mostly too high, which passes, but is no better than guessing one value for all (rev-vdW-DF2 was 30% off, mostly too low, and misses). Without Au and Ag r²SCAN+rVV10's error is 32%, which would miss. The 31 on bare oxides and graphite were 18% off, which passes (rev-vdW-DF2 was 29% off, and misses). The 20 prefactors of desorption were 1.5 decades off, mostly too high, which only just passes, but is no better than guessing one value for all. The 16 free-energy barriers to a first reaction on metals were 26% off, mostly too low, which misses (rev-vdW-DF2 was 26% off, mostly too low, and misses). The 14 free-energy barriers to a layer's decomposition on metals were 51% off, mostly too high, which misses, and is no better than guessing one value for all (rev-vdW-DF2 was 50% off, and misses). The worst was four times too high, in a perfect layer that left its fragments no free site, and 3 more layers gave no value. The 10 chances that a precursor reacts at a collision were 4.2 decades off, too high in 8, which misses, and is no better than guessing one value for all (rev-vdW-DF2 was 4.0 decades off, too high in 8, and misses). About half of those references are our estimates from the dose that saturates a face, whereas the calculation is for its best site. The 12 chances that H₂ or CH₄ reacts at a collision with a metal were 1.6 decades off, too high in 12, which passes (rev-vdW-DF2 was 1.0 decades off, too high in 10, and passes). The 43 full layers' densities were 27% off, which misses. On metals the outcome was right for 42 of 43 molecules that react on heating, and 18 of 27 that leave whole, which misses. Another 5 of its slowest cases hadn't ended. No rate was checked for a precursor of Mo, Ru or Hf, on a native oxide, or for any precursor on a layer. The SiO₂ slab isn't in its lowest form. The values here count from the slab as it was prepared, unless they say otherwise.", "definitions": "Energies are electronic ones, in eV, with no zero-point term. A binding energy, a top and a reaction energy count from the surface and the molecule apart, and are negative where they lie lower. A reaction's top is its highest saddle, or what stands in for one, and its products may lie higher still. Its barrier is that top above the whole molecule's bound state, as it's given. No barrier was searched between that state and the gas or a path's start, so the desorption barrier is taken as the binding's size. A reaction's values are those of the site where its path was followed, and its product may lie lower at another. A table of the fastest reaction's rates takes each method's own fastest at each temperature. But on a layer each reaction's way in from the gas was followed too, and gives the top where it's the harder step. A layer's loss counts from the intact layer, with any co-reactant apart. It's that of one of the better-held molecules, so a weaker one may go sooner, and the last ones later. A method that has no value for it is given r²SCAN+rVV10's in the fates. Those and the uptakes are a freshly dosed layer's, before any co-reactant. A star marks what is bound to the surface, and ·H a molecule or ligand that has taken up a hydrogen.", "rates": {"about": "Rates are by transition-state theory, from each named method's energies on r²SCAN+rVV10's structures, with a value for each temperature. The spread is the range of the methods' logarithms. rev-vdW-DF2 and optB88-vdW are close kin, so their agreement shows little. Gases are ideal, with their translation, rigid rotation, symmetry number and spin. Calculated vibrations are r²SCAN+rVV10's harmonic ones, of the whole molecule and of the surface's light atoms that it engages. A small imaginary one counts as real, and any under 50 cm⁻¹ is raised to that. Estimated vibrations come from a rule of ours, which turns a gas's rigid motions into soft vibrations and is fitted to calculated ones, so their prefactors are only typical ones. On 919 calculated states, most of them outside that fit, it misses the free energy's thermal part by 12% on average (about 13-fold in a rate at 280 °C), and by far more with bulky ligands, so it's shifted to match a like calculated state where there is one. For a bulky precursor that is bonded or reacting on an insulator's layer, that shift instead comes from fits of ours to how tightly its structure is held, made on about 4,000 calculated states. With each face left out in turn, they miss those states' thermal part by 5% on average (about threefold in a rate at 250 °C). They're less sure in the most crowded states, and at a top that is no saddle. On a conductor's layer the same fits are used, and are less sure, since they were made on insulators. They're corrected there by half of their mean miss on the clean face, for that precursor or else for others. Every site is taken to cover 0.2 nm², to match the calculated one, to ignore its neighbours and to trap each molecule that strikes it while it's empty. Desorption follows from that by detailed balance. “At once” marks a constant over kT/h, about 10¹³ s⁻¹, where this theory fails and no spread is given. A reaction's rate is how fast an unreacted site is converted for good, if that were its only reaction. A product can fall back until its by-product leaves, or until a further step uses it up, which is assumed to take a second. Only the time that a site spends unreacted is counted, so a rate can exceed that step's. A layer's group that leaves as a molecule counts as lost only once it's in the gas. An H atom that splits off an arriving molecule on a metal is assumed not to return. The rate includes the wait for a molecule, so it can't exceed the collisions, and methods that all reach that limit may still differ on the barrier. Tunnelling, other conformers and a weakly bound molecule's free gliding are left out, so the spread isn't the whole error. These are single steps on an ideal face, and not rates of growth.", "celsius": [150, 250, 350], "pressures_Pa": {"precursor": 10, "inhibitor": 100, "co-reactant": 100}}, "surfaces": {"W(110)": {"is": "bare W(110)", "work_function_eV": {"r²SCAN+rVV10": 4.99}}, "SiO₂": {"is": "amorphous SiO₂ with 4.1 OH per nm²", "note": "This is one patch of 1.5 nm² of one glass, whose sites differ from each other and from other patches'. It has strained small rings, and hollows about 5 Å deep.", "its_form_here": "These are the values of another form of the surface, 0.02 eV below the prepared one in r²SCAN+rVV10, to which it relaxed once a molecule was taken off.", "slab's_band_edges_from_the_vacuum_eV": {"r²SCAN+rVV10": {"highest_filled": -7.93, "lowest_empty": -1.73}, "HSE06-D3(BJ)": {"highest_filled": -8.87, "lowest_empty": -1.54}}}}, "precursor_on_the_clean_surfaces": {"SiO₂": {"cell": "1.45 nm², 101 atoms before the gas, 1×1 k-points and 540 eV", "whole_molecule": {"held_by": "1 hydrogen bond between its O and the face's H", "shortest_distances_Å": {"its O to the face's H": 1.56}, "its_most_stretched_bond": "Hf–O, by 4%", "bader_charge_of_the_bound_molecule_e": 0.09, "binding_energy_eV": {"r²SCAN+rVV10": -1.55, "rev-vdW-DF2": -1.45, "optB88-vdW": -1.84, "HSE06-D3(BJ)": -1.7, "ωB97M-V": -1.61, "spread": "0.39 eV (25%)"}, "vibrations": "calculated", "desorption": {"log10_prefactor_per_second_at_250_C": 20.0, "log10_rate_constant_per_second": {"r²SCAN+rVV10": [2.6, 6.0, 8.2], "rev-vdW-DF2": [3.8, 6.9, 9.0], "optB88-vdW": [-0.9, 3.1, 5.8], "HSE06-D3(BJ)": [0.8, 4.5, 6.9], "ωB97M-V": [1.9, 5.4, 7.7], "spread": [4.7, 3.8, 3.2]}}}, "fastest_reaction_by_r²SCAN+rVV10_at_250_C": {"equation": "O–H* + Hf(MeCp)₂Me(OMe) → O–Hf(MeCp)₂(OMe)* + CH₄", "doubts": ["Some of these results are doubtful; see the notes after them."], "sort": "exchange of its Me with the face's O–H", "lengths_at_its_top_Å": {"O–H, parting": 1.29, "Hf–C, parting": 2.41, "H–C, forming": 1.38, "Hf–O, forming": 3.57}, "reaction_energy_with_the_by_product_in_the_gas_eV": {"r²SCAN+rVV10": -2.88, "rev-vdW-DF2": -2.74, "optB88-vdW": -3.15, "HSE06-D3(BJ)": -2.94, "ωB97M-V": -2.95, "spread": "0.41 eV (14%)"}, "desorption_barrier_of_the_by_product_eV": "The products lie under 0.1 eV higher apart than where the path ended, which may be a strained state.", "vibrations": "calculated and estimated", "log10_prefactor_per_second_at_250_C": 12.4, "notes_on_the_results": {"doubts": ["Another proposed path, which might be lower, came to nothing in DFT."]}}, "other_reactions": [{"equation": "O–H* + Hf(MeCp)₂Me(OMe) → O–Hf(MeCp)₂Me* + MeOH", "r²SCAN+rVV10": {"reaction_energy_with_the_by_product_in_the_gas_eV": -1.07}}]}}, "inhibitor_on_the_clean_surfaces": {"W(110)": {"cell": "1.13 nm², 64 atoms before the gas, 3×3 k-points and 510 eV", "whole_molecule": {"held_by": "1 bond between its N and the face's W", "shortest_distances_Å": {"its N to the face's W": 2.41}, "its_most_stretched_bond": "Si–N, by 6%", "bader_charge_of_the_bound_molecule_e": -0.08, "binding_energy_eV": {"r²SCAN+rVV10": -1.38, "rev-vdW-DF2": -1.11, "optB88-vdW": -1.14, "spread": "0.27 eV (20%)"}, "vibrations": "calculated", "desorption": {"log10_prefactor_per_second_at_250_C": 19.1, "log10_rate_constant_per_second": {"r²SCAN+rVV10": [3.1, 6.2, 8.3], "rev-vdW-DF2": [6.4, 8.8, 10.5], "optB88-vdW": [6.1, 8.6, 10.2], "spread": [3.3, 2.6, 2.2]}}}, "fastest_reaction_by_r²SCAN+rVV10_at_250_C": {"equation": "SiMe₃(NMe₂) → C₅H₁₄NSi* + H*, by C–H scission", "doubts": ["Some of these results are doubtful; see the notes after them."], "sort": "scission of one of its C–H bonds", "lengths_at_its_top_Å": {"C–H, parting": 1.39}, "bader_charge_of_the_gas's_atoms_at_its_end_e": -1.13, "vibrations": "calculated", "log10_prefactor_per_second_at_250_C": 12.1, "notes_on_the_results": {"doubts": ["Its reaction energy is that of a lower form of the product, to which no way was calculated."]}}, "other_reactions": [{"equation": "SiMe₃(NMe₂) → SiMe₃* + NMe₂*", "doubts": ["Some of these results are doubtful; see the notes after them."], "notes_on_the_results": {"doubts": ["No path was found.", "On its path the molecule comes near its periodic image, so the values include that contact."]}}]}, "SiO₂": {"cell": "1.45 nm², 101 atoms before the gas, 1×1 k-points and 540 eV", "whole_molecule": {"held_by": "1 hydrogen bond between its N and the face's H", "shortest_distances_Å": {"its N to the face's H": 1.61}, "its_most_stretched_bond": "Si–N, by 3%", "bader_charge_of_the_bound_molecule_e": 0.12, "binding_energy_eV": {"r²SCAN+rVV10": -1.08, "rev-vdW-DF2": -1.06, "optB88-vdW": -1.3, "HSE06-D3(BJ)": -1.18, "ωB97M-V": -1.06, "spread": "0.24 eV (22%)"}, "vibrations": "calculated", "desorption": {"log10_prefactor_per_second_at_250_C": 18.4, "log10_rate_constant_per_second": {"r²SCAN+rVV10": [6.5, 8.8, 10.3], "rev-vdW-DF2": [6.8, 9.0, 10.5], "optB88-vdW": [4.0, 6.7, 8.6], "HSE06-D3(BJ)": [5.4, 7.9, 9.6], "ωB97M-V": [6.9, 9.1, 10.6], "spread": [2.9, 2.4, 2.0]}}}, "fastest_reaction_by_r²SCAN+rVV10_at_250_C": {"equation": "O–H* + SiMe₃(NMe₂) → O–SiMe₃* + HNMe₂", "doubts": ["Some of these results are doubtful; see the notes after them."], "sort": "exchange of its NMe₂ with the face's O–H", "lengths_at_its_top_Å": {"O–H, parting": 2.16, "H–N, forming": 1.02, "Si–O, forming": 1.93}, "reaction_energy_with_the_by_product_in_the_gas_eV": {"r²SCAN+rVV10": -0.99, "rev-vdW-DF2": -0.92, "optB88-vdW": -1.02, "HSE06-D3(BJ)": -1.01, "ωB97M-V": -1.0, "spread": "0.10 eV (10%)"}, "desorption_barrier_of_the_by_product_eV": {"r²SCAN+rVV10": 0.51, "rev-vdW-DF2": 0.47, "optB88-vdW": 0.66, "HSE06-D3(BJ)": 0.54, "ωB97M-V": 0.54, "spread": "0.19 eV (37%)"}, "vibrations": "calculated", "log10_prefactor_per_second_at_250_C": 12.1, "notes_on_the_results": {"doubts": ["An approximate top stands in for its transition state, so its rate is rough.", "Its top is a saddle that a separate search of ours found, and wasn't converged again here."]}}}}, "inhibitor_layers": {"W(110)": {"form": "a layer of SiC₅H₁₄N from SiMe₃(NMe₂), held by C–W and N–W bonds (SiMe₃(NMe₂) → SiC₅H₁₄N* + ½ H₂)", "molecules_in_the_cell": 3, "molecules_per_nm2": 2.0, "height_Å": 5.4, "bonds_to_the_face": {"Si–W": {"for_each_molecule": 0.3, "mean_Å": 3.18}, "C–W": {"for_each_molecule": 2.3, "mean_Å": 2.36}, "N–W": {"for_each_molecule": 1.0, "mean_Å": 2.4}}, "share_of_the_face_hidden_from_above": 0.84, "widest_opening_from_above_Å": 1.4, "widest_opening_with_one_missing_Å": 7.0, "energy_of_adding_the_first_eV": {"r²SCAN+rVV10": -1.63, "rev-vdW-DF2": -1.39, "optB88-vdW": -1.34, "spread": "0.29 eV (18%)"}, "loss_by_heat": {"equation": "C₅H₁₄NSi* → CH₂* + C₄H₁₂NSi*", "doubts": ["Only the scission of one of each molecule's Si–C bonds was searched. Its other bonds may part far sooner.", "Some of these results are doubtful; see the notes after them."], "vibrations": "calculated and estimated", "log10_rate_of_crossing_its_top_per_molecule_per_second": {"r²SCAN+rVV10": [10.7, 11.0, 11.3], "rev-vdW-DF2": [10.5, 10.9, 11.1], "optB88-vdW": [9.7, 10.2, 10.6], "spread": [1.0, 0.8, 0.7]}, "notes_on_the_results": {"doubts": ["By r²SCAN+rVV10 at 250 °C its product mostly falls back, so its rate of crossing is an upper limit on its decomposing by this path.", "In C₅H₁₄NSi* → CH₂* + C₄H₁₂NSi* nothing was followed to the gas. Its products lie where the path ended, which may be far above their lowest places. So the molecule may decompose nearly as fast as it crosses that top."]}}, "loss_by_H₂O": {"equation": "C₅H₁₄NSi* + H₂O → SiMe₃(NMe₂) + OH*", "doubts": ["Some of these results are doubtful; see the notes after them."], "reaction_energy_with_the_by_product_in_the_gas_eV": {"r²SCAN+rVV10": 0.43, "rev-vdW-DF2": 0.32, "optB88-vdW": 0.3, "spread": "0.13 eV (30%)"}, "the_same_with_the_product_settled_to_a_lower_form_which_the_rates_do_not_use_eV": {"r²SCAN+rVV10": 0.1, "rev-vdW-DF2": 0.02, "optB88-vdW": 0.02, "spread": "0.08 eV (80%)"}, "vibrations": "calculated", "log10_rate_per_molecule_per_second": {"r²SCAN+rVV10": [-1.4, -0.8, -0.4], "rev-vdW-DF2": [-1.6, -1.0, -0.5], "optB88-vdW": [-0.6, -0.1, 0.2], "spread": [1.0, 0.9, 0.7]}, "notes_on_the_results": {"doubts": ["The layer is crowded, in that its weakest molecule gains 0.3 eV less than a lone one in r²SCAN+rVV10. Any one molecule's loss can relieve that, so a fast loss may only thin the layer."]}}}, "SiO₂": {"form": "a layer of SiC₃H₉ from SiMe₃(NMe₂), held by Si–O bonds, in place of some of the face's H (SiMe₃(NMe₂) + H* → SiC₃H₉* + C₂H₇N)", "molecules_in_the_cell": 4, "molecules_per_nm2": 2.8, "height_Å": 3.1, "bonds_to_the_face": {"Si–O": {"for_each_molecule": 1.0, "mean_Å": 1.67}}, "share_of_the_face_hidden_from_above": 0.79, "widest_opening_from_above_Å": 3.2, "widest_opening_with_one_missing_Å": 5.1, "face's_protons_left_in_the_cell": {"O–H": 2}, "energy_of_adding_the_first_eV": {"r²SCAN+rVV10": -1.06, "rev-vdW-DF2": -0.97, "optB88-vdW": -1.11, "HSE06-D3(BJ)": -1.12, "ωB97M-V": -1.06, "spread": "0.15 eV (14%)"}, "loss_by_heat": {"equation": "C₃H₉OSi* + H* → C₃H₁₀OSi", "doubts": ["Some of these results are doubtful; see the notes after them."], "reaction_energy_with_the_by_product_in_the_gas_eV": {"r²SCAN+rVV10": 2.16, "rev-vdW-DF2": 1.95, "optB88-vdW": 2.21, "HSE06-D3(BJ)": 2.31, "ωB97M-V": 2.17, "spread": "0.36 eV (17%)"}, "vibrations": "calculated and estimated", "log10_rate_per_molecule_per_second": {"r²SCAN+rVV10": [-5.6, -1.4, 1.1], "rev-vdW-DF2": [-3.7, -0.4, 1.9], "optB88-vdW": [-6.0, -1.5, 1.2], "HSE06-D3(BJ)": [-7.2, -2.5, 0.2], "ωB97M-V": [-5.7, -1.7, 0.8], "spread": [3.5, 2.1, 1.7]}, "notes_on_the_results": {"doubts": ["Its top has no imaginary vibration among the atoms that were moved, so it's very flat, or needs more of the face to move.", "A path with a saddle 0.28 eV lower was passed over, for its poorer product or its other stages.", "The step C₃H₉OSi* + H* → C₃H₁₀OSi uses up a cell's 2 remaining acidic H, so by itself it can take at most 2 of its 4 molecules, and only thins the layer.", "The layer is crowded, in that its weakest molecule gains 0.4 eV less than a lone one in r²SCAN+rVV10. Any one molecule's loss can relieve that, so a fast loss may only thin the layer."]}}, "loss_by_H₂O": {"equation": "C₃H₉Si* + H₂O → C₃H₁₀OSi + H*", "doubts": ["Some of these results are doubtful; see the notes after them."], "reaction_energy_with_the_by_product_in_the_gas_eV": {"rev-vdW-DF2": 0.29, "optB88-vdW": 0.51, "HSE06-D3(BJ)": 0.46, "ωB97M-V": 0.45}, "vibrations": "calculated", "log10_rate_per_molecule_per_second": {"rev-vdW-DF2": [-12.5, -9.8], "HSE06-D3(BJ)": [-14.0, -11.0, -9.0], "ωB97M-V": [-13.4, -10.5, -8.6]}, "notes_on_the_results": {"doubts": ["The layer is crowded, in that its weakest molecule gains 0.4 eV less than a lone one in r²SCAN+rVV10. Any one molecule's loss can relieve that, so a fast loss may only thin the layer."]}}}}, "precursor_on_a_full_layer": {"SiO₂": {"note": "These take the layer as given, though r²SCAN+rVV10 doesn't show it to stay at 350 °C.", "cell": "1.45 nm², with 149 atoms in the slab and its layer, 1×1 k-points and a cutoff of 540 eV", "whole_molecule": {"held_by": "no bond or hydrogen bond, going by distances", "shortest_distances_Å": {"its H to an inhibitor's H": 2.14}, "height_of_its_Hf_above_the_undisturbed_layer's_highest_heavy_atom_Å": 2.3, "bader_charge_of_the_bound_molecule_e": 0.0, "binding_energy_eV": {"r²SCAN+rVV10": -0.7, "rev-vdW-DF2": -0.62, "optB88-vdW": -0.97, "HSE06-D3(BJ)": -0.78, "ωB97M-V": -0.84, "spread": "0.35 eV (50%)"}, "vibrations": "estimated", "desorption": {"log10_rate_constant_per_second": {"r²SCAN+rVV10": [11.7, "at once", "at once"], "rev-vdW-DF2": [12.6, "at once", "at once"], "optB88-vdW": [8.5, 10.5, 11.8], "HSE06-D3(BJ)": [10.8, 12.3, "at once"], "ωB97M-V": [10.0, 11.7, 12.8], "spread": [4.1, null, null]}}}, "fastest_reaction_by_r²SCAN+rVV10_at_250_C": {"equation": "O–H* + Hf(MeCp)₂Me(OMe) → O–Hf(MeCp)₂Me* + MeOH", "doubts": ["Its way in between the inhibitors wasn't followed all the way from the gas, and may have a higher point."], "sort": "exchange of its OMe with the face's O–H", "lengths_at_its_top_Å": {"O–H, parting": 1.9, "H–O, forming": 1.0, "Hf–O, forming": 2.95}, "reaction_energy_with_the_by_product_in_the_gas_eV": {"r²SCAN+rVV10": 1.62, "rev-vdW-DF2": 1.91, "optB88-vdW": 1.49, "HSE06-D3(BJ)": 1.58, "ωB97M-V": 1.21, "spread": "0.70 eV (43%)"}, "desorption_barrier_of_the_by_product_eV": "The products lie under 0.1 eV higher apart than where the path ended, which may be a strained state.", "vibrations": "estimated", "log10_prefactor_per_second_at_250_C": 10.1}}}, "precursor_on_a_layer_with_one_molecule_missing": {"W(110)": {"note": "These take the layer as given, though r²SCAN+rVV10 doesn't show it to stay at 150 or 250 or 350 °C.", "not_searched": ["No further reaction was searched, since in the learned potential the precursor reacts freely with the face itself."], "whole_molecule": {"held_by": "bonding of its C to the face's W", "shortest_distances_Å": {"its C to the face's W": 2.13}, "height_of_its_Hf_above_the_undisturbed_layer's_highest_heavy_atom_Å": -0.4, "bader_charge_of_the_bound_molecule_e": -1.29, "binding_energy_eV": {"r²SCAN+rVV10": -1.98, "rev-vdW-DF2": -1.62, "optB88-vdW": -1.62, "spread": "0.36 eV (18%)"}, "vibrations": "estimated", "desorption": {"log10_prefactor_per_second_at_250_C": 20.5, "log10_rate_constant_per_second": {"r²SCAN+rVV10": [-2.9, 1.6, 4.6], "rev-vdW-DF2": [1.4, 5.1, 7.6], "optB88-vdW": [1.4, 5.1, 7.5], "spread": [4.3, 3.5, 3.0]}}}}, "SiO₂": {"note": "These take the layer as given, though r²SCAN+rVV10 doesn't show it to stay at 350 °C.", "cell": "1.45 nm², with 137 atoms in the slab and its layer, 1×1 k-points and a cutoff of 540 eV", "whole_molecule": {"held_by": "hydrogen bonding of its O to the face's H", "shortest_distances_Å": {"its O to the face's H": 1.67}, "height_of_its_Hf_above_the_undisturbed_layer's_highest_heavy_atom_Å": 1.4, "bader_charge_of_the_bound_molecule_e": 0.04, "binding_energy_eV": {"r²SCAN+rVV10": -1.0, "rev-vdW-DF2": -0.86, "optB88-vdW": -1.27, "HSE06-D3(BJ)": -1.04, "ωB97M-V": -1.13, "spread": "0.41 eV (41%)"}, "vibrations": "estimated", "desorption": {"log10_prefactor_per_second_at_250_C": 18.8, "log10_rate_constant_per_second": {"r²SCAN+rVV10": [8.2, 10.3, 11.6], "rev-vdW-DF2": [9.8, 11.6, 12.7], "optB88-vdW": [5.0, 7.7, 9.4], "HSE06-D3(BJ)": [7.7, 9.8, 11.2], "ωB97M-V": [6.6, 8.9, 10.5], "spread": [4.8, 3.9, 3.3]}}}, "other_reactions": [{"equation": "O–H* + Hf(MeCp)₂Me(OMe) → O–Hf(MeCp)₂(OMe)* + CH₄", "r²SCAN+rVV10": {"reaction_energy_with_the_by_product_in_the_gas_eV": -1.76}}, {"equation": "O–[C₃H₉Si]* + Hf(MeCp)₂Me(OMe) → O–Hf(MeCp)₂(OMe)* + [C₃H₉Si]Me, where the inhibitor's group is in square brackets", "doubts": ["Some of these results are doubtful; see the notes after them."], "r²SCAN+rVV10": {"reaction_energy_with_the_by_product_in_the_gas_eV": -0.38}, "notes_on_the_results": {"doubts": ["Its saddle wasn't followed down to the reactants and the products."]}}]}}, "comparison": {"about": "These are calculated steps on ideal slabs, and no forecast of whether or where a film grows, even where the methods agree. A rule that we built on such steps called 22 of 50 published cases of selective deposition rightly (44%), where always saying “no selectivity” gets 25. What follows comes from the same states as the rates above. The precursor's uptake is how often an empty site gains it for at least a second. Where the bound molecule stays that long, every collision is assumed to count, less any that a calculated saddle before that state turns back. Otherwise it's the collisions times the chance of its likeliest reaction that leaves its central atom there. It has a range where a product can fall back or carry that atom off, or where the whole molecule, if it ignored its neighbours, would fill most sites but leaves within a second, as the further step that uses that state up takes a second or no time. Where r²SCAN+rVV10 has a by-product leave within that second, its calculated exit is the further step, and gives no range. By our own criterion the inhibitor stays where a lone molecule takes the layer's form within 100 s at 100 Pa, and then can't return to the gas within a second. A form that loses an H to a metal, or an acidic one to a bare metallic nitride's N or a metal's adsorbed O (whose hop to the metal is assumed), stays instead unless it's over 0.2 eV uphill in free energy, with that H adsorbed or gone as H₂ at 0.1 Pa, and always where we lack the H's energy. The layer is then taken to be complete, unless heat removes one of its molecules, or takes one over the top of a scission on a metal (other than a β hydrogen's), within a second, which may only thin it, and the precursor then has no rate. Nor has it where a form that wouldn't last crosses such a top, or loses one of two fragments other than H, sooner than it returns to the gas. Otherwise, where no form stays the surface is taken to be clean, though a few molecules may still break there, and where only another form does, whose layer wasn't calculated, the precursor has no rate. A layer is full by our own cut-off on what a further molecule gains, and a missing molecule's site is as it was before the inhibitor came. Further bonds, cross-links and reactions of a molecule's leftover ligands are left out, and only a few sorts of loss were searched. A form that has given off a by-product is assumed not to return, though on a hydroxylated oxide it might, by taking a neighbouring OH's proton.", "the_inhibitor's_fate": {"W(110)": {"note": "These leave out a possible way of decomposing, which wasn't searched.", "r²SCAN+rVV10": ["thins or decomposes", "thins or decomposes", "thins or decomposes"], "rev-vdW-DF2": ["thins or decomposes", "thins or decomposes", "thins or decomposes"], "optB88-vdW": ["thins or decomposes", "thins or decomposes", "thins or decomposes"]}, "SiO₂": {"r²SCAN+rVV10": ["stays", "stays", "is thinned by heat"], "rev-vdW-DF2": ["stays", "stays", "is thinned by heat"], "optB88-vdW": ["stays", "stays", "is thinned by heat"], "HSE06-D3(BJ)": ["stays", "stays", "is thinned by heat"], "ωB97M-V": ["stays", "stays", "is thinned by heat"]}}, "log10_of_the_precursor's_uptake_on_W(110)_over_that_on_SiO₂": {"without the inhibitor": {"r²SCAN+rVV10": [0.1, 0.8, 1.8], "rev-vdW-DF2": [0.1, 0.9, 1.9], "optB88-vdW": [0.0, 0.0, 0.1], "spread": [0.1, 0.9, 1.8]}}, "at_250_C": {"the inhibitor": "By r²SCAN+rVV10, on W(110) the inhibitor thins or decomposes, and on SiO₂ it stays. On W(110) heat breaks up a better-held molecule of the layer in very roughly 10^-11 s (C₅H₁₄NSi* → CH₂* + C₄H₁₂NSi*, -0.3 eV), though its fragments may rejoin. What that leaves can differ from the calculated gap. On W(110) H₂O removes a better-held molecule of the layer in about 10^1 s (C₅H₁₄NSi* + H₂O → SiMe₃(NMe₂) + OH*, +0.4 eV), which may only thin it, as it's crowded. What that leaves can differ from the calculated gap. On SiO₂ the inhibitor's own barrier is rough, as its top is no saddle. On SiO₂ heat removes a better-held molecule of the layer in very roughly 10^1 s (C₃H₉OSi* + H* → C₃H₁₀OSi, +2.2 eV), but that uses up the acidic H, and so only thins it. What that leaves can differ from the calculated gap. On SiO₂ one more molecule would still lower the free energy, by about 0.5 eV. On SiO₂ our full layer is denser than most measured trimethylsilyl layers on silica, so a real one may block far less.", "without the inhibitor": "By r²SCAN+rVV10, on W(110) the precursor binds by 3.1 eV and stays, and is assumed to be taken up at every collision, which is an upper limit, as any barrier on its way in is left out. On W(110) its bound state already has a bond far longer than in the gas, and so is partly reacted. On SiO₂ the precursor is taken up by reacting (O–H* + Hf(MeCp)₂Me(OMe) → O–Hf(MeCp)₂(OMe)* + CH₄), at about 10^3 s⁻¹. Its calculated uptake is within tenfold on the two by all 3 methods. It's over 1 s⁻¹ on both by all 3 methods."}}, "run_times": {"about": "Measured hours of all the calculations that this pair draws on, most of which other records share. A card is a GPU.", "programs": ["dft", "dft", "PET-MAD-S 1.6.0", "simple-dftd3 1.7"], "r²SCAN+rVV10": {"core_hours": 1963.37, "card_hours": 0.62}, "rev-vdW-DF2": {"core_hours": 148.68}, "optB88-vdW": {"core_hours": 159.14}, "HSE06-D3(BJ)": {"core_hours": 4.42, "card_hours": 0.24}, "ωB97M-V": {"core_hours": 13.13, "card_hours": 0.49}, "searches, and other runs": {"core_hours": 596.81, "card_hours": 0.29}}}